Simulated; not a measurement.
{"formula": "MgSc2VO6", "space_group": "P1", "property": "effective masses", "method": {"name": "r²SCAN+U without spin–orbit coupling or phonons, as the bare bands' conductivity masses, averaged over each edge's carriers at 300 K", "program": "The DFT code and BoltzTraP2 26.3.1"}, "notes": ["A carrier's mass is the harmonic mean over directions.", "The distance to the next band is the least at one k-point, among the states within 0.1 eV of the edge.", "A density-of-states mass is that of one band with both spins which would hold as many carriers.", "The moments are held in their order, which a real crystal may have lost at 300 K. Another order, even of nearly the same energy, can halve or double a heavy mass.", "Values are capped at 50 mₑ. A heavier mass is only rough, and the interpolation's noise can make it far too light.", "These masses can depend strongly on the U, and with the same U two codes differed by a quarter in one of our tests. Real carriers in such a crystal may hop as small polarons, which are left out.", "Coordinates of k are in the reciprocal axes of the conventional cell.", "The remaining notes are on the crystal's structure and ground state.", "r²SCAN+U can choose the wrong magnetic order, or give one to a crystal that really has none.", "A U can give moments to a compound with one d electron that really has none, as it does the metal SrVO₃, and VO₂, whose ions really pair."], "caution": "Some of these results are doubtful; see the notes after them.", "values": {"electron_mass_mₑ": 12, "electron_masses_by_direction_mₑ": {"at 11° from a": 7.9, "at 18° from [01−1]": 11, "at 19° from the normal to the ac plane": 26}, "electron_density_of_states_mass_mₑ": 7.9, "effective_density_of_conduction_states_at_300_K_per_cm3": 5.6e+20, "conduction_bottom_at": "zone-boundary point k = (−0.5, 0.5, 0.5)", "distance_to_the_next_conduction_band_of_its_spin_eV": 0.04, "distance_to_the_conduction_bottom_of_the_other_spin_eV": 0.72, "hole_mass_mₑ": 13, "hole_masses_by_direction_mₑ": {"at 10° from [111]": 7.7, "at 18° from [01−1]": 12, "at 19° from a": "over 50"}, "hole_density_of_states_mass_mₑ": 8.2, "effective_density_of_valence_states_at_300_K_per_cm3": 5.9e+20, "valence_top_at": "zone-boundary point k = (0.5, −0.5, 0)", "distance_to_the_next_valence_band_of_its_spin_eV": 1.53, "distance_to_the_valence_top_of_the_other_spin_eV": 1.59}, "structure": {"cell": {"a": 5.155, "b": 5.207, "c": 5.49, "alpha": 90.91, "beta": 117.41, "gamma": 119.74}, "sites": [["Mg", "1a", 0, 0, 0], ["Sc", "1a", 0.5709, 0.2808, 0.8585], ["Sc", "1a", 0.5779, 0.7922, 0.3577], ["V", "1a", 0.9871, 0.4905, 0.48], ["O", "1a", 0.0852, 0.2147, 0.6775], ["O", "1a", 0.0848, 0.3888, 0.1969], ["O", "1a", 0.472, 0.8614, 0.6815], ["O", "1a", 0.4968, 0.106, 0.1851], ["O", "1a", 0.8098, 0.6931, 0.1898], ["O", "1a", 0.8282, 0.5911, 0.6726]], "relaxed_in": "r²SCAN+U (U = 1 eV on V)", "starting_structure": "a calculated one from the Alexandria database"}, "ground_state": {"method": "r²SCAN+U", "program": "dft", "energy_above_hull_meV_per_atom": 49, "magnetic_order": "ferromagnetic"}, "notes_on_the_results": {"notes": ["Holes, whose edge lies at the zone-boundary point k = (0.5, −0.5, 0): 7.74 mₑ at 10° from [111], 12.5 at 18° from [01−1] and 59 at 19° from a, with a harmonic mean of 13.3. Their density-of-states mass, that of one band with both spins which would hold as many carriers as all their valleys do, is 8.25 mₑ. At the edge's own wavevector, the next band of its spin lies 1.66 eV lower. Among the states within 0.1 eV of the edge, that vertical distance falls to about 1.53 eV. The other spin's edge lies about 1.59 eV lower.", "The gap of these bands, 1.33 eV, is well under HSE06's, 2.99, but HSE06 can overstate the gaps of such compounds, so either may be the nearer."], "on_the_method": {"known_error": "We have no test on magnets or on bands as narrow as its electrons' and holes', whose masses depend strongly on the functional and the U, and whose real carriers often hop as small polarons."}}, "run_times": {"this_property": ["r²SCAN+U single point with band energies, 4 runs (10 atoms, 384 k-points, spin-polarised): from 36 s (bands at 320 k-points) to 43 s (bands at 311 k-points) on 16 vCPUs (AMD EPYC), summing to 2.6 min.", "BoltzTraP2, band interpolation and Boltzmann transport (10 atoms, 3 bands, 531 irreducible k-points): 6 s on 4 vCPUs (AMD EPYC).", "Together these used 43 vCPU-minutes."]}}